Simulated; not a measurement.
{"formula": "Ca11Pd4Ag9", "space_group": "Cmmm", "property": "Bader charges", "method": {"name": "r²SCAN, with Bader's analysis of the density", "program": "our DFT code", "known_error": "In our tests on over 100 crystals, our DFT code's and VASP's mean charges of an element differed by 0.01 e in the median, and by about 0.3 e at most, in perchlorates, where our DFT code's match a calculation with all the electrons."}, "notes": ["Sites are numbered by element in the order of the structure's list, and are given only where an element's atoms differ by 0.05 e or more.", "A Bader charge is not an oxidation state: in a salt it's usually smaller, and in an alloy it also counts how the atoms share the space.", "Our own script averages the atoms' charges, and gives any maximum of the density on a bond between two like atoms of a non-metal or metalloid to those atoms.", "Electrons between the atoms, as in an electride, count as an atom's unless the density has a maximum there."], "structure": {"cell": {"a": 14.27, "b": 21.388, "c": 3.746}, "sites": [["Ca", "2a", 0, 0, 0], ["Ca", "4g", 0.3002, 0, 0], ["Ca", "4i", 0, 0.1668, 0], ["Ca", "4i", 0, 0.369, 0], ["Ca", "8p", 0.2426, 0.1697, 0], ["Pd", "8q", 0.1476, 0.402, 0.5], ["Ag", "2c", 0.5, 0, 0.5], ["Ag", "8q", 0.1043, 0.2663, 0.5], ["Ag", "8q", 0.146, 0.0706, 0.5]], "relaxed_in": "r²SCAN", "starting_structure": "a calculated one from the Alexandria database"}, "values": {"mean_charges_e": {"Ca": 1.34, "Pd": -1.28, "Ag": -1.07}, "charges_of_unlike_sites_e": {"Ag1": -0.56, "Ag2": -1.13, "Ag3": -1.14}, "mean_basin_volumes_Å3": {"Ca": 14.8, "Pd": 27.7, "Ag": 33.1}}, "ground_state": {"method": "r²SCAN", "program": "our DFT code", "energy_above_hull_meV_per_atom": 29, "magnetic_order": "none"}, "run_times": {"this_property": ["Our DFT code, r²SCAN single point with Bader charges (24 atoms, 168 k-points): 50 s on 16 vCPUs (Intel Xeon)."]}}